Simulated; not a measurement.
{"formula": "LaCuS2", "space_group": "Pnma", "property": "electric field gradients and quadrupole couplings", "method": {"name": "r²SCAN", "program": "dft", "known_error": "In our tests on 74 crystals, 83 quadrupole couplings of various elements lay typically 10% from the measured ones, and within 25% four times in five, though small ones can be far off."}, "notes": ["The gradients are for atoms at rest. Vzz is the tensor's principal value of largest size. A coupling is the size of eQVzz/h, for the isotope's tabulated quadrupole moment Q (Stone, IAEA, INDC(NDS)-0833, 2021). A site's number counts its element's sites in the structure's order.", "The remaining notes are on the crystal's structure and ground state.", "r²SCAN puts Cu's and Ag's filled d levels too high, so such a compound's gap is typically 0.6 to 1.1 eV too narrow, and can close."], "caution": "The crystal's structure or ground state is in some doubt; see the notes after the results.", "values": {"sites": {"La": {"Vzz_1e21_V_per_m2": 3.06, "asymmetry": 0.32, "isotope": "139La", "quadrupole_coupling_size_MHz": 15.2, "highest_NQR_line_MHz": 3.23}, "Cu": {"Vzz_1e21_V_per_m2": -2.89, "asymmetry": 0.0, "Vzz_axis": "at 13° to its shortest bond (to S)", "isotope": "63Cu", "quadrupole_coupling_size_MHz": 15.4, "highest_NQR_line_MHz": 7.68}, "S1": {"Vzz_1e21_V_per_m2": 4.4, "asymmetry": 0.15, "isotope": "33S", "quadrupole_coupling_size_MHz": 7.38, "highest_NQR_line_MHz": 3.7}, "S2": {"Vzz_1e21_V_per_m2": -4.84, "asymmetry": 0.43, "isotope": "33S", "quadrupole_coupling_size_MHz": 8.12, "highest_NQR_line_MHz": 4.18}}}, "structure": {"cell": {"a": 14.406, "b": 4.114, "c": 6.318}, "sites": [["La", "4c", 0.1359, 0.25, 0.0162], ["Cu", "4c", 0.459, 0.25, 0.1266], ["S", "4c", 0.3076, 0.25, 0.242], ["S", "4c", 0.468, 0.25, 0.7546]], "relaxed_in": "r²SCAN", "starting_structure": "a guess, made by putting other elements into another crystal's structure, and relaxing or resizing it with learned potentials"}, "ground_state": {"method": "r²SCAN", "program": "dft", "energy_above_hull_meV_per_atom": 78, "magnetic_order": "none"}, "notes_on_the_results": {"notes": ["Among the atoms of Cu, Vzz lies along 2 different directions.", "By Löwdin's projections, Cu's d orbitals hold 9.79 electrons, and dxy + dx²−y² − (dxz + dyz)/2 − dz² is −0.01, with z along the axis of Vzz. These counts move charge from anions to cations, so they compare only between sites with like neighbours, and to about 0.03 electron. A positive imbalance makes Vzz more positive, but uneven p orbitals, which aren't counted, often outweigh it.", "The remaining notes are on the crystal's structure and ground state.", "The crystal lies 78 meV per atom above another structure of this formula, one from our own calculations in space group Pnma too but with its atoms arranged differently.", "Another structure of this formula, a measured one (COD 2107253) in space group P2_1/c, lies 66 meV per atom below the crystal."]}, "run_times": {"this_property": ["r²SCAN single point with electric field gradients (16 atoms, 112 k-points): 15 s on 4 vCPUs (AMD EPYC).", "r²SCAN single point (16 atoms, 112 k-points): 24 s on 4 vCPUs (AMD EPYC).", "Together these used 2.6 vCPU-minutes."]}}